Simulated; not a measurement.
{"formula": "AgCrZrS4", "space_group": "P2", "property": "band gap", "method": {"name": "HSE06, without phonons or spin–orbit coupling", "program": "dft", "known_error": "In our tests on 44 magnetic insulators of 3d metals, HSE06 missed the measured gap, mostly an edge of absorption, by 0.7 eV on average, and was usually too wide."}, "notes": ["Whether the gap is direct is judged in the zone of the magnetic cell, which is twice as large as the crystal's primitive cell and folds its bands.", "HSE06 can open a false gap in a magnetic chalcogenide, pnictide or intermetallic compound of V, Cr, Fe, Co or Ni that is really a metal, or make a real gap far too wide: in one of our tests three times the measured one.", "The remaining notes are on the crystal's structure and ground state.", "r²SCAN can choose the wrong magnetic order, or give one to a crystal that really has none."], "caution": "The crystal's structure or ground state is in some doubt; see the notes after the results.", "values": {"band_gap_eV": 1.73, "gap_type": "indirect", "least_direct_gap_eV": 1.84}, "structure": {"cell": {"a": 6.195, "b": 7.175, "c": 6.522, "beta": 95.22}, "sites": [["Ag", "1a", 0, 0, 0], ["Ag", "1a", 0, 0.4361, 0], ["Cr", "1b", 0, 0.0223, 0.5], ["Cr", "1d", 0.5, 0.2767, 0.5], ["Zr", "1b", 0, 0.5117, 0.5], ["Zr", "1d", 0.5, 0.7869, 0.5], ["S", "2e", 0.1789, 0.7804, 0.7224], ["S", "2e", 0.1982, 0.2585, 0.7137], ["S", "2e", 0.3048, 0.0393, 0.2905], ["S", "2e", 0.3225, 0.517, 0.2795]], "relaxed_in": "r²SCAN", "starting_structure": "a calculated one from the Alexandria database"}, "ground_state": {"method": "r²SCAN", "program": "dft", "energy_above_hull_meV_per_atom": 28, "band_gap_eV": 1.12, "magnetic_order": "antiferromagnetic"}, "notes_on_the_results": {"notes": ["The remaining notes are on the crystal's structure and ground state.", "Another structure of this formula, one from the Materials Project in space group Imma, lies 22 meV per atom below the crystal."]}, "run_times": {"this_property": ["HSE06 single point (28 atoms, 16 k-points, spin-polarised): 71 s on 32 vCPUs (Intel Xeon)."]}}